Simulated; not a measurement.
{"formula": "RbHgCrF6", "space_group": "P312", "property": "refractive index and optical absorption", "method": {"name": "r²SCAN+U by independent particles, moved to HSE06's gap, without excitons, local fields, phonons or spin–orbit coupling", "program": "dft", "known_error": "We have no test on magnets, and in our tests on 54 other crystals with direct gaps over 1.2 eV, it missed the refractive index measured below the gap by 3% on average."}, "notes": ["In a magnet one shift for all transitions is crude, and those within an ion's own shell, which colour many such crystals, are missing. If p, d or f levels of Hg form a band edge, spin–orbit coupling mixes them, which can brighten a weak or forbidden transition, though not one that parity forbids, and can shrink the spread between polarisations.", "The onsets share the error of HSE06's gap. In our tests on 44 magnetic insulators of 3d metals, HSE06 missed the measured gap, mostly an edge of absorption, by 0.7 eV on average, and was usually too wide.", "The remaining notes are on the crystal's structure and ground state.", "In our tests on five chlorides and bromides, the gap in r²SCAN with a U was up to 1.5 eV too narrow. We have tested no fluoride, whose gap may be several eV too narrow.", "r²SCAN+U can choose the wrong magnetic order, or give one to a crystal that really has none."], "caution": "Some of these results are doubtful; see the notes after them.", "values": {"refractive_index_at_long_wavelengths": 1.5, "electronic_permittivity": 2.24, "refractive_index_at_589_nm": 1.51, "refractive_index_at_589_nm_by_polarisation": {"across c": 1.53, "along c": 1.47}, "birefringence_at_long_wavelengths": 0.052, "birefringence_at_589_nm": 0.059, "abbe_number": 44, "onset_of_direct_absorption_at_1_per_μm_eV": 4.35, "onset_above_band_gap_eV": 0.24, "onset_of_direct_absorption_at_10_per_μm_eV": 4.86, "direct_absorption_at_589_nm_per_μm": 0, "efficiency_of_an_ideal_solar_cell_0.5_μm_thick_by_direct_absorption_percent": 0.0}, "structure": {"cell": {"a": 5.743, "c": 5.788}, "sites": [["Rb", "1a", 0, 0, 0], ["Hg", "1d", "1/3", "2/3", 0.5], ["Cr", "1f", "2/3", "1/3", 0.5], ["F", "6l", 0.3984, 0.0508, 0.313]], "relaxed_in": "r²SCAN+U (U = 1 eV on Cr)", "starting_structure": "a calculated one from the Alexandria database"}, "ground_state": {"method": "r²SCAN+U", "program": "dft", "energy_above_hull_meV_per_atom": 23, "magnetic_order": "antiferromagnetic"}, "notes_on_the_results": {"notes": ["Every transition is moved up by 1.53 eV, which makes the least direct gap 4.15 eV, as in HSE06. The band gap in HSE06 is 4.11 eV, and without phonons nothing is absorbed between the two.", "The transition across r²SCAN+U's least direct gap is weak: its Kane energy 2|p|²/m is 0.02 eV, as a mean over polarisations (0.04 across c and 0.00 along c). The first transition at that point whose mean Kane energy is 1 eV or more lies 2.69 eV higher.", "Some polarisation reaches 1 per μm at 4.29 eV, but from 5.16 to 5.86 eV none does, and only at 6.72 eV do they all. By axis, it is first reached at 4.31 eV across c and 6.68 eV along c. In between, the strongest absorption falls back to 0.00 per μm, at 5.29 eV.", "Up to 11 eV, the mean ε₂, smoothed by 0.1 eV, has 6 peaks, of which the lowest in energy and the most prominent are 0.62 at 4.9 eV, 1.8 at 7.4 eV, 2.3 at 9.3 eV and 1.7 at 10.7 eV.", "The order of its spins splits polarisations that the given structure makes alike, so the spread of the onsets is unsure, and the birefringence may owe something to that order.", "A weaker band lies below the main absorption, and the onset at 1 per μm may be either's."]}, "run_times": {"this_property": ["HSE06 single point with band energies (18 atoms, 24 k-points, bands at 4 k-points, spin-polarised): 1.8 min on 16 vCPUs (Intel Xeon).", "r²SCAN+U single point with independent-particle optics (18 atoms, 162 k-points, 161 bands, k·p interpolation between the k-points, spin-polarised): 2.7 min on 16 vCPUs (Intel Xeon).", "r²SCAN+U single point with independent-particle optics (18 atoms, 162 k-points, 1 k-point for the optics, 42 empty bands, spin-polarised): 2.4 min on 16 vCPUs (Intel Xeon).", "Together these used 1.8 vCPU-hours."]}}